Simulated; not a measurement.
{"subject": "Diffusion of C as an interstitial, or on a site beside an interstitial Si atom, at charge 0, along the Σ3 (111)[1-10] symmetric tilt boundary of Si (diamond)", "series": ["Interstitials diffusing along the Σ3 (111)[1-10] symmetric tilt boundary of Si (diamond), in which the moving element or its charge changes", "Diffusion of C as an interstitial, or on a site beside an interstitial Si atom, at charge 0, along grain boundaries of Si (diamond), in which the boundary changes"], "method": "Plane-wave PAW r²SCAN, at a cutoff of 390 eV, with no spin–orbit coupling, zero-point energy, tunnelling or entropy. The periodic cell has 180 sites and one defect, 11.5 Å from its images. Its size is fixed, as are the atoms at its second boundary, 15.7 Å away. The perfect crystal's cell has 216 sites, and meshes that are about as dense. A learned potential proposed the defect's forms and the hops between them, some of several atoms at once, within about 4.5 Å of the boundary. An optimiser of ours then relaxed on r²SCAN's forces the forms that might be lowest, and the forms and saddles of the lowest routes, aiming at 0.03 eV/Å, on 4 k-points and with a Gaussian smearing of 0.01 eV. Those runs had no spin. Hops in which atoms pass from site to site in a ring round the cell were left out. Each relaxed hop was traced from end to end, in steps that move no atom by more than about 0.7 Å, so a short one may have no points but its ends and its top. No frequencies were calculated. Each energy is a single point on 4 k-points, with a search for lower electronic states, extrapolated from a smearing of 0.01 eV. In the hybrids that search is the program's lighter one. The other methods are such single points on r²SCAN's deciding structures, on 4 k-points, scaled to their own volume of Si: HSE06 (390 eV, lengths × 0.999), DD-PBE0 (390 eV, lengths × 1.0024) and PBEsol (390 eV, lengths × 0.9978). Lengths, charges and moments are r²SCAN's. DD-PBE0 is a dielectric-dependent hybrid, whose share of exact exchange, 0.085, is one over r²SCAN's electronic permittivity of the host. Levels are means over the k-points, counted from the perfect crystal's valence edge. One with little share near the defect is the host's. A route is a chain of hops that carries C on without end, at least partly along the named direction, and its migration barrier is its highest point over that defect's lowest form. A guest and its vacancy or extra atom travel together, within about half the cell's width, so routes on which they part are left out. Each migration barrier counts from the lowest state in its own cell, so where the boundary binds the mover it can have a higher one than the crystal and still carry more.", "known_errors": "In random cases with a gap, a second search, twice as hard and on another potential, changed the easiest direction's value by 0.14 eV on average (10% of the mean value), and by over 0.1 eV in 2 of 12, and the other direction's by 0.05 eV on average (3% of the mean value), and by over 0.1 eV in 1 of 10. In tests, mostly of metals' grain boundaries, a new search in a cell of about twice the area changed the easiest direction's value by 0.15 eV on average (8% of the mean value), and by over 0.1 eV in 7 of 12, and the other direction's by 0.13 eV on average (6% of the mean value), and by over 0.1 eV in 3 of 11. One ordered boundary or interface at 0 K isn't a real one, which is more disordered and has many routes.", "lab_check": "Too few measurements could be compared to pass or fail our migration barriers in semiconductors. The mean error of r²SCAN was 1.39 eV for 5 activation energies of guests in polycrystalline Si, two of them of one guest (51% of their size, with 4 of ours too low). A dopant's measured one includes the cost of forming the defect that carries it, which a migration barrier doesn't. Counted instead from the dopant on its site, as we did only afterwards, As's two values are 30 and 33% too low.", "clean_boundary": {"method": "r²SCAN", "crystal": "diamond", "sigma": 3, "disorientation_deg": 60.0, "energy_J_m2": 0.018, "excess_volume_A": 0.02, "roomiest_hole_radius_A": 2.52, "roomiest_hole_radius_in_the_bulk_A": 2.36, "repeat_in_coincidence_cells": 1, "found_by": "A search of 1,403 trials on interatomic potentials, ranked by the learned PET-MAD, varied the grains' slide, the boundary's number of atoms and its repeat, at the crystal's composition. r²SCAN relaxed the lowest candidates, and this is the lowest of those that ended soundly, or the simplest that ties with it."}, "gap_of_the_perfect_crystal_eV": {"r²SCAN": 0.77, "HSE06": 1.14, "DD-PBE0": 0.99, "PBEsol": 0.47}, "in_the_perfect_crystal": [{"defect": "C as an interstitial, or on a site beside an interstitial Si atom", "searched": {"PET-MAD": {"starts": 89, "forms": 9, "paths": 73}, "r²SCAN": {"forms": 1, "paths": 1}}, "forms": [{"form": "A", "C": {"neighbours_A": {"Si": [1.73, 1.81, 1.81]}, "next_atom_beyond_those_A": 3.27, "Voronoi_volume_A3": 15.1, "from_the_nearest_Si_site_A": 1.08, "Bader_charge_e": -2.74}, "levels": {"r²SCAN": {"highest_filled": {"eV": 0.15, "share_near_the_defect": 0.43}, "lowest_empty": {"eV": 0.71, "share_near_the_defect": 0.34}}, "HSE06": {"highest_filled": {"eV": 0.17, "share_near_the_defect": 0.43}, "lowest_empty": {"eV": 1.09, "share_near_the_defect": 0.32}}}, "over_the_lowest_form_eV": {"r²SCAN": 0.0}}], "main_hops": [{"hop": 1, "between_forms": ["A", "A"], "atoms_that_move_A": [["C", 1.41], ["Si", 0.83], ["Si", 0.83]], "C_at_the_top": {"neighbours_A": {"Si": [1.86, 1.86, 2.05, 2.05]}, "next_atom_beyond_those_A": 3.03, "Voronoi_volume_A3": 13.6}, "levels": {"r²SCAN": {"highest_filled": {"eV": -0.03, "share_near_the_defect": 0.28}, "lowest_empty": {"eV": 0.8, "share_near_the_defect": 0.36}}, "HSE06": {"highest_filled": {"eV": 0.06, "share_near_the_defect": 0.35}, "lowest_empty": {"eV": 1.16, "share_near_the_defect": 0.36}}}, "top_over_its_two_ends_eV": {"r²SCAN": [0.66, 0.66]}, "top_over_the_lowest_form_eV": {"r²SCAN": 0.66}}], "lowest_route_in_any_direction": {"hops_in_a_repeat": 4, "repeat_A": 3.85, "highest_hop": 1, "migration_barrier_eV": {"r²SCAN": 0.66, "HSE06": 0.74, "DD-PBE0": 0.62, "PBEsol": 0.45}}}], "at_the_boundary": [{"defect": "C as an interstitial, or on a site beside an interstitial Si atom", "searched": {"PET-MAD": {"starts": 122, "forms": 30, "paths": 394}, "r²SCAN": {"forms": 7, "paths": 4, "further_tops_looked_at": 26}}, "forms": [{"form": "A", "C": {"height_A": 0.52, "neighbours_A": {"Si": [1.74, 1.8, 1.81]}, "next_atom_beyond_those_A": 3.09, "Voronoi_volume_A3": 15.4, "from_the_nearest_Si_site_A": 1.06, "Bader_charge_e": -2.73}, "levels": {"r²SCAN": {"highest_filled": {"eV": 0.06, "share_near_the_defect": 0.42}, "lowest_empty": {"eV": 0.76, "share_near_the_defect": 0.37}}, "HSE06": {"highest_filled": {"eV": 0.09, "share_near_the_defect": 0.42}, "lowest_empty": {"eV": 1.13, "share_near_the_defect": 0.36}}}, "over_the_lowest_form_eV": {"r²SCAN": 0.0}}, {"form": "B", "C": {"height_A": 3.67, "neighbours_A": {"Si": [1.73, 1.8, 1.81]}, "next_atom_beyond_those_A": 3.27, "Voronoi_volume_A3": 15.1, "from_the_nearest_Si_site_A": 1.1, "Bader_charge_e": -2.74}, "levels": {"r²SCAN": {"highest_filled": {"eV": 0.2, "share_near_the_defect": 0.44}, "lowest_empty": {"eV": 0.8, "share_near_the_defect": 0.34}}}, "over_the_lowest_form_eV": {"r²SCAN": 0.08}}, {"form": "C", "C": {"height_A": 1.73, "neighbours_A": {"Si": [1.74, 1.82, 1.82]}, "next_atom_beyond_those_A": 3.18, "Voronoi_volume_A3": 15.3, "from_the_nearest_Si_site_A": 1.1}, "levels": {"r²SCAN": {"highest_filled": {"eV": 0.18, "share_near_the_defect": 0.52}, "lowest_empty": {"eV": 0.74, "share_near_the_defect": 0.41}}}, "over_the_lowest_form_eV": {"r²SCAN": 0.19}}, {"form": "D", "C": {"height_A": 1.39, "neighbours_A": {"Si": [1.73, 1.81, 1.81]}, "next_atom_beyond_those_A": 3.2, "Voronoi_volume_A3": 14.9, "from_the_nearest_Si_site_A": 1.11, "Bader_charge_e": -2.73}, "levels": {"r²SCAN": {"highest_filled": {"eV": 0.23, "share_near_the_defect": 0.45}, "lowest_empty": {"eV": 0.83, "share_near_the_defect": 0.3}}}, "over_the_lowest_form_eV": {"r²SCAN": 0.22}}, {"form": "E", "C": {"height_A": 0.96, "neighbours_A": {"Si": [1.89, 1.93, 1.96, 1.97]}, "next_atom_beyond_those_A": 3.29, "Voronoi_volume_A3": 13.7, "from_the_nearest_Si_site_A": 0.65}, "Si_atom_farthest_off_a_site": {"height_A": 0.76, "neighbours_A": {"C": [1.89]}, "next_atom_beyond_those_A": 2.28, "Voronoi_volume_A3": 16.8, "from_the_nearest_Si_site_A": 1.48}, "C_to_that_A": 1.89, "host_atoms_well_off_their_sites": 1, "levels": {"r²SCAN": {"highest_filled": {"eV": -0.07, "share_near_the_defect": 0.33}, "lowest_empty": {"eV": 0.88, "share_near_the_defect": 0.4}}}, "over_the_lowest_form_eV": {"r²SCAN": 0.35}}], "main_hops": [{"hop": 1, "between_forms": ["E", "C"], "atoms_that_move_A": [["Si", 1.1], ["C", 0.86]], "C_at_the_top": {"height_A": 1.3, "neighbours_A": {"Si": [1.8, 1.86, 1.89]}, "next_atom_beyond_those_A": 2.59, "Voronoi_volume_A3": 15.3}, "levels": {"r²SCAN": {"highest_filled": {"eV": 0.04, "share_near_the_defect": 0.47}, "lowest_empty": {"eV": 0.72, "share_near_the_defect": 0.58}}}, "top_over_its_two_ends_eV": {"r²SCAN": [0.32, 0.48]}, "top_over_the_lowest_form_eV": {"r²SCAN": 0.67}}, {"hop": 2, "between_forms": ["D", "C"], "atoms_that_move_A": [["C", 1.32], ["Si", 0.81], ["Si", 0.81]], "C_at_the_top": {"height_A": 1.57, "neighbours_A": {"Si": [1.85, 1.86, 2.01, 2.1]}, "next_atom_beyond_those_A": 3.06, "Voronoi_volume_A3": 13.9}, "levels": {"r²SCAN": {"highest_filled": {"eV": -0.0, "share_near_the_defect": 0.41}, "lowest_empty": {"eV": 0.79, "share_near_the_defect": 0.49}}, "HSE06": {"highest_filled": {"eV": 0.1, "share_near_the_defect": 0.46}, "lowest_empty": {"eV": 1.14, "share_near_the_defect": 0.49}}}, "top_over_its_two_ends_eV": {"r²SCAN": [0.48, 0.51]}, "top_over_the_lowest_form_eV": {"r²SCAN": 0.7}}, {"hop": 3, "between_forms": ["A", "E"], "atoms_that_move_A": [["Si", 1.34], ["C", 0.89]], "C_at_the_top": {"height_A": 0.83, "neighbours_A": {"Si": [1.8, 1.86, 1.93]}, "next_atom_beyond_those_A": 2.5, "Voronoi_volume_A3": 14.8}, "levels": {"r²SCAN": {"highest_filled": {"eV": -0.02, "share_near_the_defect": 0.5}, "lowest_empty": {"eV": 0.67, "share_near_the_defect": 0.61}}, "HSE06": {"highest_filled": {"eV": 0.02, "share_near_the_defect": 0.52}, "lowest_empty": {"eV": 1.06, "share_near_the_defect": 0.6}}}, "top_over_its_two_ends_eV": {"r²SCAN": [0.71, 0.36]}, "top_over_the_lowest_form_eV": {"r²SCAN": 0.71}}], "lowest_route_along_[1-10]": {"hops_in_a_repeat": 6, "repeat_A": {"[1-10]": 1.92, "[11-2]": 3.33}, "highest_hop": 3, "migration_barrier_eV": {"r²SCAN": 0.71, "HSE06": 0.78, "DD-PBE0": 0.67, "PBEsol": 0.51}}, "lowest_route_along_[11-2]": {"hops_in_a_repeat": 6, "repeat_A": {"[1-10]": 1.92, "[11-2]": 3.33}, "highest_hop": 3, "migration_barrier_eV": {"r²SCAN": 0.71, "HSE06": 0.78, "DD-PBE0": 0.67, "PBEsol": 0.51}}}], "result": {"in the perfect crystal": {"migration_barrier_eV": {"r²SCAN": 0.66, "HSE06": 0.74, "DD-PBE0": 0.62, "PBEsol": 0.45}}, "along [1-10]": {"migration_barrier_eV": {"r²SCAN": 0.71, "HSE06": 0.78, "DD-PBE0": 0.67, "PBEsol": 0.51}}, "along [11-2]": {"migration_barrier_eV": {"r²SCAN": 0.71, "HSE06": 0.78, "DD-PBE0": 0.67, "PBEsol": 0.51}}, "segregation_energy_eV_negative_if_bound": {"r²SCAN": -0.03, "HSE06": -0.03, "DD-PBE0": -0.04, "PBEsol": -0.02}, "easiest_top_over_the_lowest_state_in_the_perfect_crystal_eV": {"r²SCAN": 0.68, "HSE06": 0.75, "DD-PBE0": 0.64, "PBEsol": 0.49}, "easiest_direction_less_the_perfect_crystal_eV": {"r²SCAN": 0.06, "HSE06": 0.05, "DD-PBE0": 0.05, "PBEsol": 0.06}, "agreement": "In r²SCAN and PBEsol the migration barrier is higher along the boundary. In HSE06 and DD-PBE0 the difference is within 0.05 eV of zero. They span 0.01 eV, or 17% of the largest.", "with_the_segregation_energy_counted": {"about": "That difference plus the segregation energy is the change in the activation energy of the flux that this defect carries, while it's dilute and in equilibrium with the perfect crystal. A strongly bound one soon fills its sites, and then gains less. Another defect may carry more.", "easiest_direction_less_the_perfect_crystal_eV": {"r²SCAN": 0.02, "HSE06": 0.02, "DD-PBE0": 0.02, "PBEsol": 0.04}, "agreement": "In r²SCAN, HSE06, DD-PBE0 and PBEsol the difference is within 0.05 eV of zero."}, "log10_rates": {"about": "The common logarithm of (kT/h) exp(−E/kT), per second, with that migration barrier as E. The prefactor is assumed, and entropies and correlation are left out, so it may be off by a few powers of ten. It's for a defect that is already there.", "at_400_C": {"easiest direction": {"r²SCAN": 7.8, "HSE06": 7.3, "DD-PBE0": 8.1, "PBEsol": 9.3, "spread": 2.0}, "perfect crystal": {"r²SCAN": 8.2, "HSE06": 7.6, "DD-PBE0": 8.5, "PBEsol": 9.8, "spread": 2.2}}, "at_1000_C": {"easiest direction": {"r²SCAN": 10.6, "HSE06": 10.3, "DD-PBE0": 10.8, "PBEsol": 11.4, "spread": 1.1}, "perfect crystal": {"r²SCAN": 10.8, "HSE06": 10.5, "DD-PBE0": 11.0, "PBEsol": 11.6, "spread": 1.1}}}}, "structures": {"of": "C as an interstitial, or on a site beside an interstitial Si atom, at the boundary, relaxed in r²SCAN", "cell_A": [[11.549, 0.0, 0.0], [5.7745, 10.0017, 0.0], [0.0, 0.0, 31.4711]], "boundary_at_z_A": 15.74, "symbols": "Si Si Si Si Si Si Si Si Si Si Si Si Si Si Si Si Si Si Si Si Si Si Si Si Si Si Si Si Si Si Si Si Si Si Si Si Si Si Si Si Si Si Si Si Si Si Si Si Si Si Si Si Si Si Si Si Si Si Si Si Si Si Si Si Si Si Si Si Si Si Si Si Si Si Si Si Si Si Si Si Si Si Si Si Si Si Si Si Si Si Si Si Si Si Si Si Si Si Si Si Si Si Si Si Si Si Si Si Si Si Si Si Si Si Si Si Si Si Si Si Si Si Si Si Si Si Si Si Si Si Si Si Si Si Si Si Si Si Si Si Si Si Si Si Si Si Si Si Si Si Si Si Si Si Si Si Si Si Si Si Si Si Si Si Si Si Si Si Si Si Si Si Si Si Si Si Si Si Si Si C", "lowest_form_A": [[3.85, 1.11, 1.19], [1.92, 0.0, 1.98], [1.92, 0.0, 29.49], [3.85, 1.11, 30.28], [5.77, 4.44, 1.19], [3.85, 3.33, 1.98], [3.85, 3.33, 29.49], [5.77, 4.44, 30.28], [7.7, 7.78, 1.19], [5.77, 6.67, 1.98], [5.77, 6.67, 29.49], [7.7, 7.78, 30.28], [7.7, 1.11, 1.19], [5.77, 0.0, 1.98], [5.77, 0.0, 29.49], [7.7, 1.11, 30.28], [9.62, 4.44, 1.19], [7.7, 3.33, 1.98], [7.7, 3.33, 29.49], [9.62, 4.44, 30.28], [11.55, 7.78, 1.19], [9.62, 6.67, 1.98], [9.62, 6.67, 29.49], [11.55, 7.78, 30.28], [11.55, 1.11, 1.19], [9.62, 0.0, 1.98], [9.62, 0.0, 29.49], [11.55, 1.11, 30.28], [13.47, 4.44, 1.19], [11.55, 3.33, 1.98], [11.55, 3.33, 29.49], [13.47, 4.44, 30.28], [15.4, 7.78, 1.19], [13.47, 6.67, 1.98], [13.47, 6.67, 29.49], [15.4, 7.78, 30.28], [1.9, 0.01, 4.33], [1.9, 2.24, 5.12], [1.89, 2.24, 7.47], [3.81, 1.14, 8.27], [3.79, 1.14, 10.62], [1.86, 0.05, 11.43], [1.84, 0.12, 13.8], [1.65, 2.39, 14.53], [2.33, 1.99, 17.41], [1.99, -0.22, 17.89], [2.0, -0.11, 20.21], [3.92, 1.07, 20.9], [3.9, 1.08, 23.25], [1.96, 2.2, 24.0], [1.95, 2.21, 26.35], [1.94, -0.01, 27.14], [3.83, 3.34, 4.33], [3.82, 5.57, 5.11], [3.81, 5.58, 7.46], [5.72, 4.47, 8.26], [5.7, 4.47, 10.62], [3.77, 3.36, 11.43], [3.71, 3.35, 13.8], [3.8, 5.57, 14.56], [3.84, 5.54, 16.93], [4.07, 3.38, 17.89], [3.98, 3.32, 20.21], [5.89, 4.45, 20.93], [5.84, 4.44, 23.27], [3.88, 5.54, 23.99], [3.87, 5.54, 26.35], [3.87, 3.32, 27.14], [5.75, 6.68, 4.32], [5.75, 8.9, 5.11], [5.73, 8.91, 7.46], [7.65, 7.81, 8.26], [7.63, 7.83, 10.62], [5.72, 6.7, 11.41], [5.72, 6.7, 13.77], [5.74, 8.93, 14.56], [5.78, 8.91, 16.93], [5.76, 6.68, 17.72], [5.81, 6.65, 20.08], [7.75, 7.68, 20.93], [7.74, 7.72, 23.27], [5.81, 8.87, 23.99], [5.8, 8.88, 26.35], [5.8, 6.65, 27.13], [5.75, 0.01, 4.33], [5.75, 2.24, 5.12], [5.73, 2.24, 7.48], [7.66, 1.13, 8.26], [7.64, 1.14, 10.62], [5.72, 0.03, 11.41], [5.72, 0.03, 13.77], [5.68, 2.26, 14.55], [5.83, 2.18, 16.92], [5.82, -0.03, 17.73], [5.83, -0.03, 20.08], [7.75, 1.09, 20.86], [7.74, 1.09, 23.22], [5.82, 2.2, 24.02], [5.8, 2.21, 26.37], [5.8, -0.01, 27.14], [7.68, 3.35, 4.33], [7.67, 5.58, 5.11], [7.64, 5.59, 7.46], [9.56, 4.48, 8.22], [9.52, 4.51, 10.57], [7.62, 3.37, 11.39], [7.6, 3.36, 13.74], [7.64, 5.59, 14.54], [7.68, 5.57, 16.91], [7.69, 3.35, 17.71], [7.76, 3.31, 20.07], [9.76, 4.37, 20.76], [9.7, 4.4, 23.15], [7.78, 5.51, 24.02], [7.74, 5.53, 26.37], [7.73, 3.31, 27.15], [9.6, 6.68, 4.33], [9.6, 8.9, 5.12], [9.58, 8.91, 7.48], [11.51, 7.8, 8.26], [11.5, 7.81, 10.62], [9.56, 6.72, 11.39], [9.54, 6.74, 13.74], [9.54, 8.96, 14.55], [9.68, 8.86, 16.92], [9.61, 6.66, 17.71], [9.67, 6.62, 20.07], [11.59, 7.74, 20.86], [11.58, 7.75, 23.22], [9.66, 8.86, 24.02], [9.65, 8.87, 26.37], [9.65, 6.65, 27.15], [9.6, 0.01, 4.33], [9.6, 2.24, 5.12], [9.58, 2.25, 7.47], [11.5, 1.13, 8.25], [11.49, 1.15, 10.6], [9.57, 0.03, 11.4], [9.57, 0.03, 13.75], [9.52, 2.26, 14.5], [9.55, 2.23, 16.88], [9.64, 0.02, 17.71], [9.67, -0.02, 20.06], [11.61, 1.08, 20.83], [11.59, 1.09, 23.19], [9.67, 2.2, 23.99], [9.65, 2.21, 26.35], [9.64, -0.01, 27.14], [11.53, 3.35, 4.33], [11.52, 5.57, 5.12], [11.5, 5.58, 7.47], [13.43, 4.47, 8.25], [13.41, 4.48, 10.6], [11.44, 3.4, 11.3], [11.36, 3.44, 13.61], [11.47, 5.62, 14.5], [11.51, 5.62, 16.88], [11.52, 3.35, 17.38], [11.7, 3.24, 19.86], [13.53, 4.41, 20.82], [13.51, 4.42, 23.19], [11.59, 5.53, 23.99], [11.57, 5.54, 26.35], [11.57, 3.32, 27.14], [13.45, 6.68, 4.33], [13.45, 8.9, 5.12], [13.44, 8.91, 7.47], [15.36, 7.8, 8.25], [15.35, 7.81, 10.61], [13.43, 6.7, 11.4], [13.42, 6.7, 13.75], [13.43, 8.92, 14.54], [13.51, 8.87, 16.92], [13.46, 6.64, 17.71], [13.51, 6.64, 20.06], [15.43, 7.76, 20.85], [15.43, 7.76, 23.21], [13.5, 8.87, 24.0], [13.5, 8.88, 26.36], [13.5, 6.66, 27.14], [12.76, 2.64, 16.26]], "top_of_the_easiest_route_A": [[3.85, 1.11, 1.19], [1.92, 0.0, 1.98], [1.92, 0.0, 29.49], [3.85, 1.11, 30.28], [5.77, 4.44, 1.19], [3.85, 3.33, 1.98], [3.85, 3.33, 29.49], [5.77, 4.44, 30.28], [7.7, 7.78, 1.19], [5.77, 6.67, 1.98], [5.77, 6.67, 29.49], [7.7, 7.78, 30.28], [7.7, 1.11, 1.19], [5.77, 0.0, 1.98], [5.77, 0.0, 29.49], [7.7, 1.11, 30.28], [9.62, 4.44, 1.19], [7.7, 3.33, 1.98], [7.7, 3.33, 29.49], [9.62, 4.44, 30.28], [11.55, 7.78, 1.19], [9.62, 6.67, 1.98], [9.62, 6.67, 29.49], [11.55, 7.78, 30.28], [11.55, 1.11, 1.19], [9.62, 0.0, 1.98], [9.62, 0.0, 29.49], [11.55, 1.11, 30.28], [13.47, 4.44, 1.19], [11.55, 3.33, 1.98], [11.55, 3.33, 29.49], [13.47, 4.44, 30.28], [15.4, 7.78, 1.19], [13.47, 6.67, 1.98], [13.47, 6.67, 29.49], [15.4, 7.78, 30.28], [1.92, 0.02, 4.33], [1.92, 2.24, 5.12], [1.92, 2.25, 7.48], [3.84, 1.14, 8.28], [3.83, 1.15, 10.64], [1.9, 0.08, 11.47], [1.89, 0.19, 13.86], [1.89, 2.51, 14.7], [2.65, 1.47, 16.83], [1.89, -0.37, 17.89], [1.94, -0.1, 20.19], [3.87, 1.08, 20.85], [3.86, 1.09, 23.21], [1.93, 2.2, 23.99], [1.93, 2.21, 26.35], [1.93, -0.01, 27.14], [3.84, 3.35, 4.33], [3.84, 5.57, 5.12], [3.84, 5.58, 7.48], [5.76, 4.48, 8.27], [5.76, 4.49, 10.63], [3.83, 3.38, 11.42], [3.86, 3.42, 13.79], [3.85, 5.64, 14.53], [3.81, 5.57, 16.9], [3.88, 3.34, 17.61], [3.83, 3.28, 20.0], [5.77, 4.39, 20.8], [5.77, 4.4, 23.18], [3.86, 5.53, 23.98], [3.86, 5.54, 26.34], [3.85, 3.32, 27.14], [5.77, 6.68, 4.33], [5.77, 8.91, 5.12], [5.76, 8.92, 7.48], [7.69, 7.82, 8.28], [7.68, 7.85, 10.64], [5.77, 6.71, 11.41], [5.79, 6.74, 13.76], [5.78, 8.96, 14.56], [5.71, 8.81, 16.92], [5.75, 6.6, 17.72], [5.77, 6.63, 20.07], [7.71, 7.68, 20.92], [7.71, 7.72, 23.25], [5.78, 8.87, 23.99], [5.78, 8.88, 26.35], [5.78, 6.65, 27.13], [5.77, 0.02, 4.33], [5.77, 2.24, 5.12], [5.76, 2.25, 7.48], [7.69, 1.14, 8.27], [7.68, 1.14, 10.63], [5.75, 0.04, 11.42], [5.74, 0.05, 13.78], [5.77, 2.27, 14.56], [5.85, 2.25, 16.92], [5.77, 0.02, 17.72], [5.8, -0.02, 20.07], [7.72, 1.09, 20.85], [7.71, 1.09, 23.21], [5.78, 2.2, 23.99], [5.78, 2.21, 26.35], [5.78, -0.02, 27.14], [7.69, 3.35, 4.34], [7.69, 5.58, 5.13], [7.69, 5.6, 7.49], [9.61, 4.48, 8.27], [9.61, 4.49, 10.62], [7.69, 3.37, 11.4], [7.68, 3.38, 13.76], [7.69, 5.6, 14.54], [7.7, 5.55, 16.92], [7.79, 3.33, 17.7], [7.73, 3.31, 20.05], [9.69, 4.38, 20.8], [9.66, 4.4, 23.17], [7.72, 5.49, 23.98], [7.71, 5.52, 26.34], [7.7, 3.31, 27.14], [9.62, 6.68, 4.34], [9.62, 8.91, 5.12], [9.61, 8.92, 7.48], [11.54, 7.81, 8.26], [11.53, 7.82, 10.62], [9.6, 6.72, 11.41], [9.59, 6.76, 13.76], [9.57, 8.98, 14.58], [9.66, 8.81, 16.95], [9.62, 6.63, 17.73], [9.64, 6.62, 20.08], [11.56, 7.76, 20.86], [11.56, 7.76, 23.21], [9.63, 8.86, 24.0], [9.63, 8.88, 26.35], [9.63, 6.65, 27.13], [9.62, 0.02, 4.33], [9.62, 2.24, 5.12], [9.61, 2.25, 7.48], [11.54, 1.14, 8.27], [11.54, 1.15, 10.63], [9.61, 0.03, 11.4], [9.61, 0.03, 13.76], [9.6, 2.25, 14.53], [9.7, 2.22, 16.89], [9.63, 0.01, 17.71], [9.64, -0.02, 20.07], [11.57, 1.09, 20.84], [11.56, 1.09, 23.2], [9.64, 2.2, 24.0], [9.63, 2.21, 26.35], [9.63, -0.01, 27.14], [11.54, 3.35, 4.34], [11.54, 5.57, 5.12], [11.54, 5.59, 7.48], [13.47, 4.47, 8.26], [13.46, 4.49, 10.62], [11.54, 3.38, 11.4], [11.48, 3.43, 13.75], [11.51, 5.65, 14.54], [11.52, 5.61, 16.91], [11.66, 3.38, 17.52], [11.62, 3.28, 19.93], [13.48, 4.42, 20.82], [13.48, 4.42, 23.19], [11.56, 5.53, 23.99], [11.56, 5.54, 26.35], [11.56, 3.32, 27.14], [13.47, 6.68, 4.33], [13.47, 8.91, 5.12], [13.46, 8.92, 7.48], [15.39, 7.81, 8.26], [15.39, 7.82, 10.62], [13.46, 6.71, 11.4], [13.45, 6.72, 13.75], [13.45, 8.94, 14.55], [13.47, 8.91, 16.92], [13.45, 6.69, 17.71], [13.48, 6.65, 20.06], [15.4, 7.76, 20.85], [15.4, 7.76, 23.2], [13.48, 8.87, 23.99], [13.48, 8.88, 26.35], [13.48, 6.65, 27.14], [13.2, 2.94, 16.57]]}, "run_times": ["search for forms and paths on the learned potential PET-MAD (181 atoms): 7,656 s on 16 vCPUs (Intel Xeon Platinum 8259CL).", "r²SCAN relaxations of forms, paths and saddles in the DFT code, 11 runs (181 atoms): 17 to 81 s each on one H100.", "search for forms and paths on the learned potential PET-MAD, 12 runs (181 to 217 atoms): 2 to 5,572 s each on 8 vCPUs (AMD EPYC 9755).", "force constants on the learned potential PET-MAD, from which DFT's optimiser starts, 2 runs (181 atoms): 58 to 150 s each on 8 vCPUs (AMD EPYC 9755).", "r²SCAN single point, with a search for lower electronic states, in the DFT code, 9 runs (180 to 181 atoms): 675 to 926 s each on 8 vCPUs (AMD EPYC 9755).", "HSE06 stresses of the perfect crystal, for its lattice, in the DFT code (2 atoms): 7 s on 16 vCPUs (AMD EPYC).", "HSE06 single point, with a search for lower electronic states, in the DFT code, 7 runs (180 to 217 atoms): 26 to 39 s each on one H100.", "r²SCAN electronic permittivity of the perfect crystal (2 atoms): 3 s on 16 vCPUs (AMD EPYC).", "DD-PBE0 stresses of the perfect crystal, for its lattice, in the DFT code (2 atoms): 12 s on 16 vCPUs (AMD EPYC).", "DD-PBE0 single point, with a search for lower electronic states, in the DFT code, 6 runs (180 to 217 atoms): 28 to 35 s each on one H100.", "PBEsol stresses of the perfect crystal, for its lattice, in the DFT code (2 atoms): 3 s on 16 vCPUs (AMD EPYC).", "PBEsol single point, with a search for lower electronic states, in the DFT code, 4 runs (180 to 181 atoms): 339 to 572 s each on 8 vCPUs (AMD EPYC 9755).", "r²SCAN band edges of the perfect crystal (2 atoms): 3 s on 16 vCPUs (AMD EPYC).", "HSE06 band edges of the perfect crystal (2 atoms): 5 s on 16 vCPUs (AMD EPYC).", "DD-PBE0 band edges of the perfect crystal (2 atoms): 5 s on 16 vCPUs (AMD EPYC).", "PBEsol band edges of the perfect crystal (2 atoms): 4 s on 16 vCPUs (AMD EPYC).", "r²SCAN relaxations of forms, paths and saddles in the DFT code, 2 runs (217 atoms): 594 to 659 s each on 8 vCPUs (AMD EPYC 9755).", "r²SCAN single point, with a search for lower electronic states, in the DFT code, 2 runs (217 atoms): 15 to 17 s each on one H100.", "PBEsol single point, with a search for lower electronic states, in the DFT code, 3 runs (216 to 217 atoms): 12 to 13 s each on one H100.", "r²SCAN single point, with a search for lower electronic states, in the DFT code (216 atoms): 206 s on 16 vCPUs (AMD EPYC).", "DD-PBE0 single point, with a search for lower electronic states, in the DFT code (216 atoms): 41 s on one H200."]}